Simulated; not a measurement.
{"formula": "C10H10CuN2O4", "space_group": "P-1", "property": "Bader charges", "method": {"name": "r²SCAN+rVV10, with Bader's analysis of the density", "program": "our DFT code", "known_error": "In our tests on over 100 crystals, our DFT code's and VASP's mean charges of an element differed by 0.01 e in the median, and by about 0.3 e at most, in perchlorates, where our DFT code's match a calculation with all the electrons."}, "notes": ["Sites are numbered by element in the order of the structure's list, and are given only where an element's atoms differ by 0.05 e or more.", "A Bader charge is not an oxidation state: in a salt it's usually smaller, and in an alloy it also counts how the atoms share the space.", "Our own script averages the atoms' charges, and gives any maximum of the density on a bond between two like atoms of a non-metal or metalloid to those atoms.", "The remaining notes are on the crystal's structure and ground state.", "r²SCAN binds monovalent Cu in oxides too weakly against divalent Cu and the metal, by about 0.1 eV for each Cu atom in our test against measurement. So it makes Cu₂O unstable against CuO and Cu, though the real one is stable.", "Without a U, the gap in r²SCAN+rVV10 of a compound with moments on an open d shell can be several times too narrow.", "r²SCAN+rVV10 can choose the wrong magnetic order, or give one to a crystal that really has none."], "structure": {"cell": {"a": 7.53, "b": 8.124, "c": 9.606, "alpha": 98.5, "beta": 111.82, "gamma": 92.07}, "sites": [["N", "2i", 0.1221, 0.1378, 0.2233], ["N", "2i", 0.2711, 0.4966, 0.8495], ["H", "2i", 0.0979, 0.7065, 0.0969], ["H", "2i", 0.1097, 0.4735, 0.3558], ["H", "2i", 0.163, 0.8667, 0.9128], ["H", "2i", 0.2653, 0.5062, 0.5484], ["H", "2i", 0.3437, 0.576, 0.4094], ["H", "2i", 0.4123, 0.1556, 0.3508], ["H", "2i", 0.3669, 0.8522, 0.2484], ["H", "2i", 0.4401, 0.8204, 0.0888], ["H", "2i", 0.4612, 0.6656, 0.2053], ["H", "2i", 0.5051, 0.3157, 0.1798], ["Cu", "2i", 0.0363, 0.0404, 0.3909], ["C", "2i", 0.018, 0.8236, 0.8978], ["C", "2i", 0.0172, 0.266, 1.0019], ["C", "2i", 0.142, 0.7243, 0.4649], ["C", "2i", 0.2078, 0.3173, 0.0296], ["C", "2i", 0.2234, 0.5601, 0.4449], ["C", "2i", 0.2457, 0.4141, 0.9298], ["C", "2i", 0.3047, 0.1874, 0.2492], ["C", "2i", 0.3303, 0.1258, 0.6904], ["C", "2i", 0.3559, 0.2768, 0.1554], ["C", "2i", 0.4709, 0.7997, 0.2045], ["O", "2i", 0.0822, 0.754, 0.5716], ["O", "2i", 0.1366, 0.8207, 0.3712], ["O", "2i", 0.2232, 0.0616, 0.7472], ["O", "2i", 0.2854, 0.1336, 0.5514]], "relaxed_in": "r²SCAN+rVV10", "starting_structure": "a measured one from the Crystallography Open Database"}, "values": {"mean_charges_e": {"N": -1.28, "H": 0.08, "Cu": 1.19, "C": 0.55, "O": -1.22}, "charges_of_unlike_sites_e": {"H1": 0.11, "H2": 0.08, "H3": 0.1, "H4": 0.06, "H5": 0.03, "H6": 0.11, "H7": 0.08, "H8": 0.03, "H9": 0.05, "H10": 0.14, "C1": 0.57, "C2": 0.01, "C3": 1.68, "C4": 0.08, "C5": -0.04, "C6": 0.95, "C7": 0.56, "C8": 1.69, "C9": -0.01, "C10": -0.04}, "mean_basin_volumes_Å3": {"N": 17.3, "H": 6.6, "Cu": 9.2, "C": 9.3, "O": 15.8}}, "ground_state": {"method": "r²SCAN+rVV10", "program": "our DFT code", "energy_above_hull_meV_per_atom": 233, "magnetic_order": "antiferromagnetic"}, "notes_on_the_results": {"notes": ["The remaining notes are on the crystal's structure and ground state.", "Its volume ends 8% smaller than in the measured structure from which it began. The calculation leaves out thermal and zero-point expansion."]}, "run_times": {"this_property": ["Our DFT code, r²SCAN+rVV10 single point with Bader charges (54 atoms, 80 k-points, spin-polarised): 1.7 min on 16 vCPUs (AMD EPYC)."]}}